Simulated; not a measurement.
{"formula": "Y6PtP2S3", "space_group": "C2/m", "property": "optical response and colour of a metal", "method": {"name": "r²SCAN", "program": "dft", "known_error": "In our tests on 21 metals, its reflectance near 633 nm missed the measured one by 4 percentage points in the median, but by 19 to 28 in copper, TiN and AuAl₂, and in an earlier test by 38 in VN."}, "notes": ["The spectrum is that of independent particles, without local fields or spin–orbit coupling. The free electrons' damping isn't calculated, but taken as 0.1 eV. The transitions between bands are smeared by 0.1 eV, and their lifetimes, which would smooth peaks and dips, are left out.", "A reflectance is a flat surface's at normal incidence, and the colour is that of its mirror reflection in daylight. They and ε are means over polarisations. The film is free-standing and has that mean ε, and the sunlight is AM1.5G. The sphere is far smaller than the wavelength, and a value for a range is a mean over photon energy. The dip is the lowest clear local minimum from 390 to 750 nm, and its place is only rough.", "The lowest plasmon is taken as the first energy at which ε₁ rises through zero with an ε₂ under 2, or under 5 if that zero is sharp. The strongest peak of energy loss can lie far higher. Over 8 eV ε₁ often grazes zero, so the plasmon can be many eV wide, and another zero could have counted. Its energy hasn't been tested against measurement."], "values": {"unscreened_plasma_energy_of_free_electrons_eV": 2.69, "least_unscreened_plasma_energy_over_polarisations_eV": 2.02, "polarisation_of_plasmon_and_onset": "in the direction in which the crystal conducts best", "lowest_plasmon_eV": 16.41, "interband_onset_eV": null, "reflectance_percent": {"450 nm": 24, "550 nm": 20, "633 nm": 31, "650 nm": 34}, "permittivity_at_633_nm": {"ε1": -0.01, "ε2": 5.2}, "dip_in_reflectance": {"wavelength_nm": 540, "reflectance_percent": 20}, "interband_ε2": {"0.5 eV": 49, "0.75 eV": 33, "1 eV": 19, "1.25 eV": 13, "1.5 eV": 7.6, "2 eV": 4.9, "3 eV": 5.5, "5 eV": 7.2}, "plasmonic_quality_−ε1/ε2_at_633_nm": 0.0, "colour_CIELAB": {"L*": 55, "a*": 12, "b*": -2, "C*": 12}, "sunlight_absorbed_by_an_opaque_piece_percent": 56, "daylight_through_a_10_nm_film_percent": 65, "width_of_hyperbolic_range_eV": 0.0, "absorption_of_a_small_sphere_in_water_um2_per_um3": {"400 to 700 nm": 19, "700 to 1350 nm": 14}, "mean_interband_ε2_from_800_to_2500_nm": 23}, "structure": {"cell": {"a": 17.443, "b": 3.955, "c": 8.012, "beta": 103.43}, "sites": [["Y", "4i", 0.1672, 0, 0.0889], ["Y", "4i", 0.1694, 0, 0.5786], ["Y", "4i", 0.4988, 0, 0.752], ["Pt", "2a", 0, 0, 0], ["P", "4i", 0.3332, 0, 0.6652], ["S", "2c", 0, 0, 0.5], ["S", "4i", 0.331, 0, 0.1678]], "relaxed_in": "r²SCAN", "starting_structure": "a calculated one from the Alexandria database"}, "ground_state": {"method": "r²SCAN", "program": "dft", "energy_above_hull_meV_per_atom": 49, "magnetic_order": "none"}, "notes_on_the_results": {"notes": ["The free electrons' plasma energy is 2.69 eV (3.2 along b, 2.8 at 4° from c and 2.0 nearly perpendicular to the bc plane). The plasmon is given for light polarised in the direction in which the crystal conducts best. That polarisation's ε₁ first rises through zero at 1.84 eV, but with an ε₂ of 4.6 that is too damped to count as a plasmon. With such a loss a zero counts only if its width is under a fifth of its energy, and this one's width is 0.90 eV. The lowest zero that is sharp, or has little loss, is the plasmon at 16.41 eV.", "Up to 8 eV, the mean ε₂ of the transitions between bands has a local peak of 8.0 at 5.7 eV. For light polarised in the direction in which the crystal conducts best, the ε₂ of the transitions between bands is already over 1 at 0.3 eV, the lowest energy that is looked at, so no onset is given. A clear window, in which it stays under 1 just above the plasmon, is looked for only where the plasmon lies under 5 eV.", "At 633 nm, by axis, ε is −1.1 + 6.5i at 35° from a, −0.06 + 4.7i at 21° from c and 1.1 + 4.3i along b. Depending on the polarisation, the reflectance runs from 24 to 39%, a contrast of 15 points.", "Between 0.5 and 5 eV, a small sphere of it in water absorbs with its most prominent peak at 1.92 eV, where its cross-section for each volume is 27 μm² per μm³ and ε is −0.31 + 4.9i for the polarisation that absorbs most. By 5 eV that cross-section has risen further, to 38. The sphere's plasmon needs ε₁ near −3.5 and a small ε₂.", "From 6.57 eV to 7.39 eV, ε₁ is negative for one polarisation and positive for another, and that is the widest of several such stretches. But to count as hyperbolic it has to be larger in size than ε₂ in both, and no such range is 0.05 eV wide. Within that stretch it comes nearest at 7.16 eV, where ε is −0.82 + 6.9i at 32° from a and 0.59 + 6.8i at 18° from c."]}, "run_times": {"this_property": ["r²SCAN single point with independent-particle optics (12 atoms, 240 k-points, 120-point k-mesh for the optics, 168 bands, k·p interpolation between the k-points): 43 s on 16 vCPUs (AMD EPYC)."]}}